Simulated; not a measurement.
{"formula": "BaCu2Zn2As3", "space_group": "Cmcm", "property": "plasma frequency and Fermi velocity", "method": {"name": "r²SCAN", "program": "The DFT code and BoltzTraP2 26.3.1", "known_error": "In our tests on 28 metals, its plasma frequencies missed the measured ones by 13% in the median and were mostly too high, most of all in the magnets Fe and FeSn, at 1.7 and 2.6 times the measured."}, "notes": ["BoltzTraP2 interpolated the bands from 339 irreducible k-points. The sums over the Fermi surface are at 300 K, without spin–orbit coupling. The plasma frequency is Drude's, unscreened. All electrons are taken to have one mean free path λ, which isn't calculated. Correlations that make electrons heavier are left out."], "structure": {"cell": {"a": 4.173, "b": 12.588, "c": 12.083}, "sites": [["Ba", "4c", 0, 0.1787, 0.25], ["Cu", "8f", 0, 0.4546, 0.1447], ["Zn", "8f", 0, 0.1681, 0.5574], ["As", "4c", 0, 0.9058, 0.25], ["As", "8f", 0, 0.376, 0.5454]], "relaxed_in": "r²SCAN", "starting_structure": "a calculated one from the Materials Project"}, "values": {"plasma_frequency_eV": 2.71, "rms_fermi_velocity_1e5_m_per_s": 4.2, "resistivity_times_mean_free_path_1e-16_ohm_m2": 31.1, "lowest_plasma_frequency_eV": 1.93, "highest_plasma_frequency_eV": 3.18, "resistivity_times_mean_free_path_along_best_axis_1e-16_ohm_m2": 25.5, "resistivity_times_mean_free_path_along_worst_axis_1e-16_ohm_m2": 53.5}, "ground_state": {"method": "r²SCAN", "program": "dft", "energy_above_hull_meV_per_atom": 34, "magnetic_order": "none"}, "notes_on_the_results": {"notes": ["The plasma frequency is 3.18 eV along b, 2.88 along a and 1.93 along c, with a root mean square of 2.71. On their own k-mesh, these sums have 0.32 states per eV and atom at the Fermi level.", "The resistivity times λ is 25.5 × 10⁻¹⁶ Ω m² along a, 26.0 along b and 53.5 along c, with a harmonic mean of 31.1."]}, "run_times": {"this_property": ["r²SCAN single point with band energies, 5 runs (16 atoms, 180 k-points): from 35 s to 83 s (both of those: bands at 320 k-points) on 16 vCPUs, summing to 4.5 min.", "BoltzTraP2, band interpolation and Boltzmann transport, 3 runs (16 atoms): from 2 s (8 bands, 66 irreducible k-points) to 3 s (7 bands, 339 irreducible k-points) on 4 vCPUs (Intel Xeon), summing to 8 s.", "Together these used 73 vCPU-minutes."]}}